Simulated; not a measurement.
{"formula": "Mg30ZnFeO32", "space_group": "P4/mmm", "property": "phonon spectrum", "method": {"name": "harmonic phonons by finite displacements in r²SCAN+U", "program": "The DFT code for the forces and phonopy 4.13 for the interpolation, with our own scripts for the force constants and sums", "known_error": "In our tests of r²SCAN on magnetic insulators, mostly with a U, the highest optical frequency at Γ, without any longitudinal shift, was typically 1% from the measured one and at worst 35% (17 crystals), and the entropy, which lacks the spins' part, up to 22% too low (4)."}, "notes": ["The force constants are from frozen waves at 6 distinct wavevectors, on a superlattice that is at least 16 Å across.", "The LO–TO splitting is from Born charges and ε∞ found by perturbation theory with PBEsol+U, on the crystal as relaxed in PBEsol+U, with a U of 3.5 eV on Fe, so the longitudinal modes and the highest frequency are less sure than the rest.", "The optical frequencies at Γ are without the shift of the longitudinal modes.", "The sums over the modes are given whether or not the crystal survives to each temperature, and leave out anharmonicity, thermal expansion and the spins' part.", "But for a few atoms, the crystal's cell is nearly 32 copies of a smaller one.", "The smaller cell's bands and phonon branches are folded into this one's zone, so a gap may be direct, or a state or mode lie at Γ, only by that folding.", "An instability between the calculated wavevectors could be missed, as could a weak one to a uniform strain.", "The Debye temperature is that of a Debye spectrum with the same mean frequency, and can lie far from the usual one, which rests on the sound waves.", "The dispersion's lines are in the reciprocal axes of the conventional cell, and run from Γ up to the wave that doubles the primitive cell. A point with * is interpolated, which is least sure for the lowest branches, and can make a real mode imaginary. At ζ = 0 the longitudinal modes have their shift for that direction. Only the lowest and the highest modes are listed, and … stands for the rest.", "The remaining notes are on the crystal's structure and ground state.", "In our tests on oxides, the gap in r²SCAN with a U missed measured ones by 0.5 eV on average, and was about as often too wide as too narrow.", "r²SCAN+U can choose the wrong magnetic order, or give one to a crystal that really has none."], "caution": "The crystal's structure or ground state is in some doubt; see the notes after the results.", "structure": {"cell": {"a": 8.43, "c": 8.41}, "sites": [["Mg", "1a", 0, 0, 0], ["Mg", "1b", 0, 0, 0.5], ["Mg", "2e", 0, 0.5, 0.5], ["Mg", "2f", 0, 0.5, 0], ["Mg", "4j", 0.25, 0.25, 0], ["Mg", "4k", 0.2503, 0.2503, 0.5], ["Mg", "8s", 0.2499, 0, 0.2502], ["Mg", "8t", 0.2488, 0.5, 0.2501], ["Zn", "1c", 0.5, 0.5, 0], ["Fe", "1d", 0.5, 0.5, 0.5], ["O", "2g", 0, 0, 0.2496], ["O", "2h", 0.5, 0.5, 0.2528], ["O", "4i", 0, 0.5, 0.249], ["O", "4l", 0.2498, 0, 0], ["O", "4m", 0.2492, 0, 0.5], ["O", "4n", 0.2478, 0.5, 0], ["O", "4o", 0.2431, 0.5, 0.5], ["O", "8r", 0.2505, 0.2505, 0.2498]], "relaxed_in": "r²SCAN+U (U = 2.5 eV on Fe)", "starting_structure": "a calculated one from the Materials Project"}, "values": {"has_imaginary_modes": false, "highest_frequency_cm-1": 695, "optical_frequencies_at_gamma_cm-1": [163, 164, 164, 194, 194, 198, 211, 217, 217, 219, 219, 219, 221, 234, 234, 248, 248, 259, 262, 262, 262, 264, 265, 265, 266, 268, 268, 272, 274, 274, 274, 274, 276, 276, 278, 290, 290, 291, 305, 306, 306, 313, 315, 315, 315, 315, 316, 320, 320, 320, 322, 323, 324, 324, 326, 326, 333, 333, 338, 340, 341, 347, 355, 356, 356, 357, 358, 358, 359, 359, 361, 361, 362, 365, 365, 368, 369, 371, 371, 371, 371, 371, 372, 373, 373, 374, 374, 375, 375, 378, 378, 378, 378, 390, 392, 392, 394, 398, 403, 403, 406, 407, 407, 409, 409, 413, 414, 414, 414, 415, 415, 416, 416, 419, 419, 420, 420, 420, 421, 421, 421, 424, 425, 425, 436, 436, 443, 445, 445, 446, 446, 446, 447, 449, 449, 451, 451, 451, 451, 455, 457, 458, 458, 458, 461, 463, 471, 471, 494, 495, 495, 497, 497, 498, 501, 502, 502, 505, 508, 508, 528, 534, 534, 549, 549, 549, 554, 570, 570, 573, 578, 584, 584, 585, 587, 587, 588, 588, 588, 594, 596, 600, 606, 618, 618, 622, 629, 631, 631], "highest_longitudinal_frequency_at_gamma_cm-1": 692, "frequencies_at_zone_boundary_cm-1": {"X": [114, 115, 120, 121, 155, 173, 176, 179, 180, 203, 206, 216, 225, 227, 229, 232, 237, 239, 249, 252, 254, 255, 255, 260, 261, 267, 267, 268, 269, 269, 270, 270, 271, 271, 274, 276, 282, 284, 285, 286, 289, 289, 290, 292, 296, 298, 302, 302, 304, 305, 305, 306, 316, 316, 317, 322, 324, 324, 336, 342, 349, 350, 351, 351, 354, 355, 356, 358, 360, 362, 362, 363, 364, 365, 365, 366, 366, 367, 368, 368, 369, 372, 377, 379, 386, 386, 387, 388, 389, 393, 394, 396, 396, 396, 396, 397, 398, 400, 400, 402, 403, 403, 404, 405, 405, 405, 406, 407, 407, 407, 408, 409, 410, 411, 412, 413, 414, 414, 420, 420, 421, 422, 423, 425, 426, 427, 428, 430, 430, 431, 434, 435, 435, 438, 438, 441, 442, 448, 448, 458, 460, 463, 464, 464, 470, 471, 475, 476, 478, 479, 484, 486, 487, 487, 488, 488, 490, 492, 492, 496, 521, 522, 523, 527, 528, 531, 536, 537, 537, 539, 540, 542, 558, 571, 582, 585, 586, 593, 594, 597, 598, 609, 612, 619, 625, 626, 627, 629, 632, 637, 677, 693], "Z": [116, 116, 120, 120, 159, 169, 177, 177, 190, 198, 212, 212, 229, 231, 231, 231, 232, 232, 248, 253, 254, 256, 259, 259, 260, 260, 265, 265, 267, 268, 268, 269, 272, 272, 275, 275, 282, 282, 286, 286, 291, 291, 296, 296, 297, 297, 297, 299, 302, 303, 313, 314, 315, 315, 316, 318, 318, 318, 342, 342, 344, 347, 347, 354, 355, 357, 357, 359, 359, 361, 361, 361, 361, 362, 364, 364, 364, 365, 365, 365, 366, 377, 380, 383, 389, 389, 390, 392, 392, 396, 396, 396, 398, 400, 400, 400, 401, 402, 402, 403, 403, 404, 404, 405, 405, 405, 405, 406, 406, 406, 406, 406, 408, 409, 415, 416, 418, 418, 420, 420, 421, 421, 424, 424, 424, 424, 424, 427, 428, 428, 431, 431, 434, 434, 444, 444, 446, 447, 451, 453, 456, 456, 464, 464, 471, 471, 476, 476, 478, 479, 483, 484, 484, 484, 484, 485, 488, 488, 501, 501, 526, 526, 526, 530, 530, 532, 535, 535, 535, 536, 536, 536, 566, 567, 587, 587, 589, 589, 591, 594, 599, 608, 621, 621, 622, 622, 626, 630, 630, 635, 687, 687], "M": [136, 136, 142, 144, 146, 174, 174, 175, 175, 180, 192, 217, 217, 236, 239, 239, 241, 242, 243, 245, 247, 251, 251, 253, 254, 257, 257, 257, 259, 264, 264, 273, 279, 279, 286, 288, 288, 290, 292, 292, 293, 293, 293, 293, 293, 293, 294, 295, 298, 303, 303, 305, 310, 310, 310, 311, 311, 312, 322, 326, 326, 326, 331, 331, 358, 358, 375, 379, 379, 379, 382, 382, 382, 382, 383, 385, 385, 385, 386, 387, 387, 387, 390, 390, 391, 393, 393, 393, 393, 393, 394, 394, 395, 395, 395, 397, 399, 400, 400, 401, 401, 401, 402, 407, 407, 407, 408, 408, 408, 408, 410, 411, 411, 413, 414, 414, 414, 415, 415, 417, 418, 419, 422, 424, 424, 424, 424, 425, 425, 425, 426, 432, 432, 433, 434, 435, 435, 436, 439, 450, 450, 451, 451, 455, 457, 458, 458, 464, 464, 471, 480, 482, 482, 485, 486, 488, 490, 492, 492, 500, 519, 526, 526, 528, 540, 540, 541, 541, 546, 549, 550, 550, 553, 557, 561, 562, 563, 563, 566, 571, 609, 626, 626, 628, 628, 630, 632, 640, 673, 673, 681, 691], "R": [137, 139, 140, 145, 147, 163, 175, 177, 181, 184, 201, 204, 209, 232, 239, 240, 241, 242, 245, 246, 249, 251, 255, 255, 257, 257, 258, 258, 263, 266, 267, 270, 271, 271, 289, 289, 290, 291, 291, 291, 292, 292, 292, 293, 294, 294, 294, 298, 298, 302, 303, 306, 308, 309, 309, 309, 317, 319, 320, 321, 327, 328, 330, 330, 361, 365, 366, 371, 374, 377, 377, 381, 382, 384, 384, 384, 384, 384, 387, 387, 388, 388, 389, 390, 391, 391, 391, 392, 392, 393, 393, 393, 394, 396, 396, 397, 399, 399, 401, 402, 402, 405, 405, 405, 405, 406, 409, 409, 410, 411, 411, 411, 411, 412, 413, 414, 415, 416, 416, 418, 419, 419, 420, 423, 424, 425, 428, 429, 429, 430, 431, 434, 435, 435, 436, 436, 437, 437, 442, 446, 447, 448, 448, 448, 451, 451, 457, 471, 474, 475, 476, 476, 478, 484, 485, 486, 487, 492, 495, 499, 516, 524, 524, 524, 540, 545, 545, 546, 548, 548, 551, 556, 556, 557, 558, 559, 562, 563, 566, 570, 615, 616, 626, 628, 629, 630, 630, 638, 678, 680, 681, 683], "A": [149, 149, 152, 160, 170, 170, 176, 179, 181, 181, 182, 182, 182, 182, 182, 186, 219, 219, 219, 234, 238, 238, 278, 278, 278, 279, 279, 279, 280, 281, 282, 282, 282, 282, 282, 282, 282, 283, 283, 288, 305, 305, 309, 310, 310, 311, 317, 317, 320, 324, 324, 325, 326, 326, 326, 327, 328, 328, 328, 329, 329, 329, 330, 330, 330, 330, 330, 331, 331, 331, 331, 331, 372, 372, 376, 381, 381, 382, 383, 383, 383, 383, 385, 387, 388, 388, 389, 392, 399, 399, 402, 402, 403, 405, 406, 406, 406, 408, 408, 409, 409, 409, 410, 411, 411, 411, 411, 412, 414, 414, 415, 415, 417, 418, 418, 418, 419, 420, 432, 433, 433, 434, 434, 435, 435, 436, 436, 436, 437, 437, 437, 437, 437, 440, 440, 442, 442, 445, 446, 446, 446, 446, 446, 449, 449, 450, 450, 451, 451, 452, 452, 453, 453, 454, 454, 457, 457, 457, 461, 481, 542, 542, 546, 546, 551, 554, 554, 558, 559, 559, 560, 560, 561, 561, 562, 562, 563, 563, 565, 565, 566, 566, 569, 580, 671, 671, 675, 675, 675, 679, 680, 682]}, "dispersion_cm-1": {"(ζ, 0, 0)": {"ζ = 0": [0, 0, 0, 163, 164, 165, 194, 194, 198, 211, 217, 217, 219, 219, 219, 221, 234, 234, 248, 248, "…", 622, 629, 631, 631, 692], "ζ = 1/4*": [61, 61, 88, 156, 158, 166, 178, 186, 197, 202, 216, 219, 222, 228, 230, "…", 625, 632, 634, 659, 693], "ζ = 1/2": [114, 115, 120, 121, 155, 173, 176, 179, 180, 203, 206, 216, 225, 227, 229, "…", 629, 632, 637, 677, 693]}, "(ζ, ζ, 0)": {"ζ = 0": [0, 0, 0, 163, 164, 165, 194, 194, 198, 211, 217, 217, 219, 219, 219, 221, 234, 234, 248, 248, "…", 622, 629, 631, 631, 692], "ζ = 1/4*": [72, 87, 130, 157, 158, 164, 176, 181, 186, 193, 202, 220, 223, 224, 226, "…", 635, 643, 659, 664, 695], "ζ = 1/2": [136, 136, 142, 144, 146, 174, 174, 175, 175, 180, 192, 217, 217, 236, 239, 239, 241, 242, 243, 245, "…", 632, 640, 673, 673, 681, 691]}, "(0, 0, ζ)": {"ζ = 0": [0, 0, 0, 164, 164, 164, 194, 194, 198, 211, 217, 217, 219, 219, 219, 221, 234, 234, 248, 248, 260, 262, 262, "…", 622, 629, 631, 631, 691], "ζ = 1/4*": [62, 62, 89, 157, 157, 168, 183, 183, 194, 210, 210, 220, 220, 221, 222, 232, 246, 248, 248, 249, 249, 253, "…", 621, 630, 633, 664, 692], "ζ = 1/2": [116, 116, 120, 120, 159, 169, 177, 177, 190, 198, 212, 212, 229, 231, 231, 231, 232, 232, 248, 253, 254, "…", 630, 631, 635, 687, 687]}}, "density_of_states": {"bin_width_cm-1": 40, "percent_of_modes": [0, 0, 1, 2, 3, 4, 8, 12, 6, 15, 20, 9, 4, 6, 5, 3, 2, 1]}, "mean_frequency_cm-1": 393, "mean_frequency_by_element_cm-1": {"Mg": 350, "Zn": 184, "Fe": 232, "O": 445}, "debye_temperature_of_the_mean_frequency_K": 754, "widest_gap_cm-1": 0, "zero_point_energy_meV_per_atom": 73.1, "vibrational_free_energy_meV_per_atom": {"50 K": 73, "100 K": 73, "200 K": 68, "298 K": 57, "600 K": -11, "1000 K": -157}, "vibrational_entropy_J_per_K_mol_atoms": {"50 K": 0.2, "100 K": 1.5, "200 K": 7.5, "298 K": 13.9, "600 K": 28.7, "1000 K": 40.8}, "isochoric_heat_capacity_J_per_K_mol_atoms": {"50 K": 0.5, "100 K": 4.3, "200 K": 13.6, "298 K": 18.5, "600 K": 23.0, "1000 K": 24.2}, "isochoric_specific_heat_at_298_K_J_per_g_K": 0.868, "mean_on_site_force_constant_N_per_m": {"Mg": 191, "Zn": 153, "Fe": 203, "O": 197}, "rms_displacement_along_one_axis_at_298_K_Å": {"Mg": 0.063, "Zn": 0.067, "Fe": 0.06, "O": 0.063}, "rms_displacement_along_one_axis_at_0_K_Å": {"Mg": 0.047, "Zn": 0.039, "Fe": 0.038, "O": 0.051}, "rms_displacement_by_axis_at_298_K_Å": {"Mg": {"c": 0.063, "perpendicular to c": 0.063}, "Zn": {"c": 0.066, "perpendicular to c": 0.067}, "Fe": {"c": 0.061, "perpendicular to c": 0.059}, "O": {"c": 0.063, "perpendicular to c": 0.063}}}, "ground_state": {"method": "r²SCAN+U", "program": "dft", "energy_above_hull_meV_per_atom": 5, "magnetic_order": "ferromagnetic", "kind_of_order_is_decided_in_this_method": false}, "notes_on_the_results": {"notes": ["The zone's boundary is listed only where a wave doubles the cell. The softest mode there has 39% of its kinetic energy on Mg, 26% on O, 22% on Zn and 13% on Fe, and moves the atoms mostly along c. Zn moves furthest.", "The spectrum has no gap wider than 6 cm⁻¹.", "The forces are those of its calculated ferromagnetic order at 0 K.", "The remaining notes are on the crystal's structure and ground state.", "The lowest calculated mixture of competing phases rests on the fitted energy of Fe, with which that metal's compounds are usually off by 0.1 eV for each of its atoms, and seldom by over 0.3. Alloys and other metal-rich compounds of Fe are left out in r²SCAN+U, and one of them might lower the mixture.", "The magnetic order is undecided, since the lowest states are too close to rank with confidence. The spins lie 8.4 Å or more apart and hardly couple, so they would be paramagnetic at all but the lowest temperatures."]}, "run_times": {"this_property": ["r²SCAN+U single point, 148 runs (spin-polarised): from 24 s (64 atoms, 32 k-points) to 14 min (128 atoms, 16 k-points) on 16 vCPUs, summing to 7.6 h.", "PBEsol+U single point, 3 runs (64 atoms, spin-polarised): from 9 s to 32 s (both of those: 3×3×3 k-mesh) on 16 vCPUs, summing to 59 s.", "PBEsol+U search for the lowest filling of the orbitals (64 atoms, 4 k-points, spin-polarised, light settings): 80 s on 4 vCPUs (AMD EPYC).", "PBEsol+U relaxation (64 atoms, 3×3×3 k-mesh, spin-polarised, 5 steps): 23 s on 16 vCPUs (AMD EPYC).", "PBEsol+U single point with band energies, 2 runs (64 atoms, 5×5×5 k-mesh, spin-polarised): 32 s (bands at 24 k-points) and 44 s (bands at 52 k-points) on 16 vCPUs (AMD EPYC).", "PBEsol+U DFPT permittivity and Born charges with their ground state (64 atoms, 36 k-points, further k-points of its own for the field's response, spin-polarised): 4.2 min on 16 vCPUs (AMD EPYC).", "phonopy, phonon spectrum and thermal properties from given force constants (64 atoms): 25 s on 4 vCPUs (Intel Xeon).", "phonopy, phonon density of states from given force constants (64 atoms): 4 s on 4 vCPUs (Intel Xeon).", "phonopy, phonon dispersion from given force constants (64 atoms): 5 s on 4 vCPUs (Intel Xeon).", "Together these used 123 vCPU-hours."]}}